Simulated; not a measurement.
{"fragment": "H", "formula": "H", "covered_by": "Si*, 15 in the cell, or 13.5 a nm²", "face": "CoSi₂(111)", "about": "Part of a network of reactions for the thermal atomic layer deposition of CoSi2 on itself. The slab was cut from the crystal at rev-vdW-DF2's lattice (a = 5.349 Å), and is 10.7 Å thick, with its lowest 50% of atoms held and Si outermost. In rev-vdW-DF2 it had the lowest surface energy of 18 endings of 9 low-index faces that aren't polar, each in its smallest cell, at chemical potentials midway between those of the film's equilibria with its two neighbouring solids. In rev-vdW-DF2's tests of this slab with Cl, CO and an adatom, a finer k-mesh than the energies' moved an energy of adsorption by up to 0.02 eV (1.6%), a wider cell (where the site was the same) by 0.01 eV (1.2%), and more held layers by 0.09 eV (7.5%), where the percentages are of those energies' mean size.", "method": "Plane-wave PAW DFT in our DFT code. rev-vdW-DF2 made the structures and vibrations, from starts that learned potentials proposed, and r²SCAN+rVV10, optB88-vdW and RPBE are single points on those structures. optB88-vdW is close kin to rev-vdW-DF2, so their agreement shows little. RPBE has no dispersion, so it binds large fragments too weakly, to the slab and to each other. A star marks what is adsorbed. Energies are electronic, with no zero-point energy unless they say so. PET-MAD ran with D3 dispersion. The slab is Co36Si72, with its lowest 54 atoms held, in a cell of 1.12 nm² by 27.5 Å, with a dipole correction. Its k-mesh is 2×2 shifted for structures and 3×3 shifted for energies, which are extrapolated from a Gaussian smearing of 0.2 eV. Each energy had a search for lower electronic states. rev-vdW-DF2's also tested for a magnet, and the other methods have spin only where it found one. In a bond or a structure the slab's atoms are marked (s) and the layer's (l), and z is from the slab's highest atom under the layer alone. Atoms count as bonded within 1.22 times the sum of their covalent radii plus 0.1 Å, and hollows of different stacking aren't told apart. Wavenumbers are with the slab held still, so by the reduced mass the stretch of a bond to one of its atoms is too low, by up to about half where that atom is much the lighter. The layer is held still too, so the stretch of a heavy atom's bond to one of its light atoms can be several times too low. The layer serves as the surface. Its atoms stay near their places in the lowest arrangement found in which all touch the slab, and none of the slab's moves by over about 1.8 Å. Each energy is taken against that layer alone. Whatever the equation names is added to the whole layer. Whether such a layer would form, or last at a process's temperature, isn't tested here.", "the_layer_alone_in_rev-vdW-DF2": {"copies_by_their_bonds": {"Si to 1 Co and 3 Si": 9, "Si to 1 Si": 6}, "contacts_of_bonding_length_between_copies": {"Si–Si": 18}}, "known_errors": ["Against 9 binding energies of H, O and small molecules on Ru, Rh and Ir, derived from measurements, the mean absolute error was 0.33 eV (29% of the mean size) in rev-vdW-DF2, 0.49 (43%) in r²SCAN+rVV10, 0.33 (29%) in optB88-vdW and 0.29 (25%) in RPBE. In rev-vdW-DF2, all of them were too strong. RPBE's error is mostly that of NH₃ and two alkanes, which it binds too weakly or not at all. In rev-vdW-DF2, 7 differences between them of over 0.2 eV (0.61 on average) were 25% off, and 100% had the right sign. So rev-vdW-DF2 missed our pass mark (0.2 eV and 25%, with differences under 50% off and 85% right in sign). Trends between faces are barely tested. No measured case had a halogen, a precursor or a large ligand, or was on Mo or a compound.", "That check is of clean faces. Among spectators only two values were checked, water's binding among O on Ru and CO's barrier to burning among O on Rh (with 0.44 of a layer, against the measured 0.5), and the mean absolute error was 0.18 eV (20% of the mean size) in rev-vdW-DF2, 0.33 (37%) in r²SCAN+rVV10, 0.18 (21%) in optB88-vdW and 0.27 (30%) in RPBE. These are too few for a pass.", "A lower arrangement may exist. A fragment that is no step's reactant has seldom had such a start.", "Of 161 random states and tops on covered faces, a search twice as long from another seed found one lower by over 0.1 eV for 29 (18%), by 1.12 eV at most, and only a higher one for 25. It found one for 1 of the 2 that had none.", "In 14 random cases with no spin in the narrower cells, VASP's r²SCAN+rVV10 gave the saddles' heights over their two ends within 0.008 eV of this program's on average (1.0% of their mean size), and 0.04 eV at worst."], "search": "The learned potential PET-MAD relaxed 32 starts. Another learned potential relaxed the lowest again, with more starts. DFT relaxed 2 of the proposed structures.", "reaction": "0.5 H2(g) → H*", "its_energy_eV": {"covered": {"rev-vdW-DF2": -0.39, "r²SCAN+rVV10": -0.52, "optB88-vdW": -0.41, "RPBE": -0.32, "range": "0.20 eV, 49% of their mean size (0.13 eV without RPBE)", "signs": "agree"}, "clean": {"rev-vdW-DF2": -0.35, "r²SCAN+rVV10": -0.5, "optB88-vdW": -0.31, "RPBE": -0.27}}, "rise_from_the_clean_face_eV": {"rev-vdW-DF2": -0.04, "r²SCAN+rVV10": -0.02, "optB88-vdW": -0.1, "RPBE": -0.05, "range": "0.08 eV, of values near zero (0.08 eV without RPBE)", "signs": "too near zero to tell"}, "in_rev-vdW-DF2": {"bonded": "H to 1 Si", "bonded_on_the_clean_face": "H to 1 Co and 1 Si", "bonds_to_the_slab_Å": {"H1–Si(l)": [1.5]}, "bader_charge_e": -0.6, "work_function_eV": {"the_layer_alone": 5.05, "with_it": 4.96}, "wavenumbers_cm-1": "514 544 2048", "structure_Å": "H1 0.00 0.00 3.74; Si(l) 0.01 -0.09 2.24"}, "run_times": ["a search for a fragment's layers with the learned potential PET-MAD (134 atoms): 4,875 s on 16 vCPUs (AMD EPYC).", "anneals by molecular dynamics, and relaxations with a learned potential, and not DFT (123 atoms): 109 s on one shared H100.", "relaxations with a learned potential, and not DFT, 2 runs (123 to 124 atoms): 1 to 5 s each on one shared H100.", "rev-vdW-DF2 relaxation of a slab in our DFT code, 7 runs (123 to 124 atoms): 67 to 259 s each on 16 vCPUs (AMD EPYC, Intel Xeon).", "rev-vdW-DF2 single point on a slab in our DFT code, with a search for lower electronic states, 3 runs (123 to 124 atoms): 48 to 434 s each on 16 vCPUs (AMD EPYC, Intel Xeon).", "a search for a fragment's poses with the learned potential PET-MAD (124 atoms): 156 s on 16 vCPUs (AMD EPYC).", "r²SCAN+rVV10 single point on a slab in our DFT code, with a search for lower electronic states, 2 runs (123 to 124 atoms): 233 to 675 s each on 16 vCPUs (AMD EPYC, Intel Xeon).", "optB88-vdW single point on a slab in our DFT code, with a search for lower electronic states, 2 runs (123 to 124 atoms): 59 to 67 s each on 16 vCPUs (AMD EPYC).", "RPBE single point on a slab in our DFT code, with a search for lower electronic states, 2 runs (123 to 124 atoms): 48 to 61 s each on 16 vCPUs (AMD EPYC).", "rev-vdW-DF2 force constants of an adsorbate by finite differences in our DFT code (124 atoms): 123 s on 16 vCPUs (Intel Xeon)."]}